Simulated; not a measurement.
{"formula": "CaV2O4", "space_group": "Fddd", "property": "magnetocrystalline anisotropy and orbital moments", "method": {"name": "r²SCAN with spin–orbit coupling, in the projected form, by second variation, without the spins' canting", "program": "dft", "known_error": "Our tests hardly cover such a crystal, and so don't give its error. r²SCAN has no unique form for spins that can tilt. On 60 random magnets with small cells, in the DFT code but with older PAW data and coarser k-meshes, the spin–orbit part in its multicollinear form, which we trust less, differed from the projected form's by a median of 21%, and had the other sign for 6."}, "notes": ["These values belong to the calculated collinear order, which may well not be the real one, and another order would have others.", "In the calculated order, spins are opposed in half of the V–V pairs at 3.01 Å and in all at 3.09 Å. The real crystal's pattern can be another.", "Spin–orbit coupling is added to the collinear state by second variation. In r²SCAN the spin moments within atomic spheres are V ±1.53 μB. This calculation leaves out the U, so its moments and gap differ from the ground state's. Without spin–orbit coupling, and on a rough k-mesh, the gap is about 0.5 eV.", "The remaining notes are on the crystal's structure and ground state.", "In our tests on oxides, the gap in r²SCAN with a U missed measured ones by 0.5 eV on average, and was about as often too wide as too narrow.", "r²SCAN+U can choose the wrong magnetic order, or give one to a crystal that really has none."], "caution": "Some of these results are doubtful; see the notes after them.", "values": {"anisotropy_constant_MJ_per_m3": 0.024, "anisotropy_energy_meV_per_magnetic_atom": 0.0064, "easy_axis": "b", "hard_axis": "c", "direction_is_clear_of_the_known_error": false, "orbital_moments_μB": {"spins along b": {"V": -0.038}, "spins along a": {"V": -0.039}}}, "structure": {"origin_choice": 2, "cell": {"a": 8.215, "b": 8.777, "c": 9.33}, "sites": [["Ca", "8a", 0.125, 0.125, 0.125], ["V", "16d", 0.5, 0.5, 0.5], ["O", "32h", 0.0078, 0.0217, 0.7253]], "relaxed_in": "r²SCAN+U (U = 1 eV on V)", "starting_structure": "a calculated one from the Materials Project"}, "ground_state": {"method": "r²SCAN+U", "program": "dft", "energy_above_hull_meV_per_atom": 77, "magnetic_order": "antiferromagnetic"}, "notes_on_the_results": {"notes": ["These values may be far off, even in sign, since it is an insulator whose V has 2 of one spin's d orbitals, and none of the other's, over 80% full.", "The easiest direction comes out as b. Spins along a cost 0.0064 meV per magnetic atom more, and along c, the hardest, 0.1540. The barrier between the first two is K = 0.024 MJ/m³. K is less than semilocal functionals usually miss by in an insulator, so which direction is easier isn't settled.", "In meV per magnetic atom, the energy along a less that along b is made of −0.0102 from spin–orbit coupling in second variation and +0.0165 from the dipolar fields between the atoms (without a sample's shape). Half the change in each element's spin–orbit energy is Ca +0.0001, V −0.0093, O −0.0010. That splits what two elements cause together equally between them, and would add up to the first part if second order were exact.", "Orbital moments are means over a site's atoms, projected on orthogonalised (Löwdin) atomic orbitals, in second variation, and positive where parallel to the atom's spin.", "The dipolar part is summed over the spin density of the run without spin–orbit coupling. It leaves out each atom's field on itself, taking an atom to be all the points that lie nearest to it. With touching spheres as the atoms, it would be +0.0167 meV per magnetic atom, in place of +0.0165.", "In its projected form, r²SCAN sees the spin density only along the direction that is being tested, so a tilt of the spins away from that direction has no exchange field. Symmetry lets the spins cant when they lie along some of these directions. The projected form leaves out the energy of that canting, which can exceed the whole anisotropy, and reverse its sign. Second variation in the multicollinear form, which includes canting but can also give an ion a false anisotropy, above all one of spin ½, would make the whole energy along a less that along b +0.0079 meV per magnetic atom, in place of +0.0064, and c the easiest direction.", "The finest k-mesh has 432 points, with a smearing of 0.05 eV. The directions are compared by their free energies at that smearing. The PAW data and the cutoff, of 594 eV, are the defaults of the DFT code.", "The anisotropy is for 0 K, and includes the dipolar energy. We haven't tested the orbital moments against measurements. The anisotropy belongs to the distorted crystal, and can be quite different in space group I4_1/amd, with which the relaxation began.", "The remaining notes are on the crystal's structure and ground state.", "The crystal's relaxation began in space group I4_1/amd with 14 atoms in the primitive cell, and didn't keep that symmetry.", "The crystal lies 77 meV per atom above another structure of this formula, one from the Materials Project in space group P2_1/c."]}, "run_times": {"this_property": ["r²SCAN single point, 2 runs (28 atoms, spin-polarised): 19 s (32 k-points) and 23 s (54 k-points) on 8 vCPUs (Intel Xeon).", "NumPy and SciPy, dipolar sum over the spin density: 10 s on 8 vCPUs (Intel Xeon).", "r²SCAN single point with force-theorem magnetic anisotropy, continued from the converged state, 2 runs (28 atoms, 54 k-points, 432-point k-mesh for the non-self-consistent bands, spin-polarised): 5.4 to 6.5 min each on 8 vCPUs (Intel Xeon).", "Together these used 1.7 vCPU-hours."]}}